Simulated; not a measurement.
{"formula": "CaPt2Si2", "space_group": "I4/mmm", "property": "plasma frequency and Fermi velocity", "method": {"name": "r²SCAN", "program": "The DFT code and BoltzTraP2 26.3.1", "known_error": "In our tests on 28 metals, its plasma frequencies missed the measured ones by 13% in the median and were mostly too high, most of all in the magnets Fe and FeSn, at 1.7 and 2.6 times the measured."}, "notes": ["BoltzTraP2 interpolated the bands from 210 irreducible k-points. The sums over the Fermi surface are at 300 K, without spin–orbit coupling. The plasma frequency is Drude's, unscreened. All electrons are taken to have one mean free path λ, which isn't calculated. Correlations that make electrons heavier are left out."], "caution": "The crystal's structure or ground state is in some doubt; see the notes after the results.", "values": {"plasma_frequency_eV": 6.34, "rms_fermi_velocity_1e5_m_per_s": 8.67, "resistivity_times_mean_free_path_1e-16_ohm_m2": 11.1, "lowest_plasma_frequency_eV": 3.96, "highest_plasma_frequency_eV": 7.25, "resistivity_times_mean_free_path_along_best_axis_1e-16_ohm_m2": 8.67, "resistivity_times_mean_free_path_along_worst_axis_1e-16_ohm_m2": 25.9}, "structure": {"cell": {"a": 4.217, "c": 10.104}, "sites": [["Ca", "2a", 0, 0, 0], ["Pt", "4e", 0, 0, 0.3649], ["Si", "4d", 0, 0.5, 0.25]], "relaxed_in": "r²SCAN", "starting_structure": "a calculated one from the Open Quantum Materials Database"}, "ground_state": {"method": "r²SCAN", "program": "dft", "energy_above_hull_meV_per_atom": 82, "magnetic_order": "none"}, "notes_on_the_results": {"notes": ["The plasma frequency is 7.25 eV in the ab plane and 3.96 along c, with a root mean square of 6.34. On their own k-mesh, these sums have 0.37 states per eV and atom at the Fermi level.", "The resistivity times λ is 8.67 × 10⁻¹⁶ Ω m² in the ab plane and 25.9 along c, with a harmonic mean of 11.1.", "The remaining notes are on the crystal's structure and ground state.", "The crystal lies 82 meV per atom above another structure of this formula, one built by analogy with a form of CaPt₂Ge₂, in space group P4/nmm."]}, "run_times": {"this_property": ["r²SCAN single point with band energies, 3 runs (5 atoms, 512 k-points): from 9 s (bands at 89 k-points) to 19 s (bands at 210 k-points) on 4 vCPUs (Intel Xeon), summing to 46 s.", "BoltzTraP2, band interpolation and Boltzmann transport, 2 runs (5 atoms, 5 bands): 8 s (89 irreducible k-points) and 9 s (210 irreducible k-points) on 4 vCPUs (AMD EPYC).", "Together these used 4.2 vCPU-minutes."]}}